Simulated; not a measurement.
{"formula": "ZrNiSi", "space_group": "Pnma", "property": "Seebeck coefficient against doping and temperature", "of": {"carriers": "holes"}, "method": {"name": "Boltzmann equation at a constant relaxation time, on HSE06's bands with spin–orbit coupling, as our own script fitted them to its levels and r²SCAN's", "program": "The DFT code and BoltzTraP2 26.3.1", "known_error": "In our tests on five undoped semimetals at 300 K, it had the wrong sign in two, and missed the measured coefficients by 8 to 79 μV/K, while it gave another, Fe₂VAl, a false gap of about 1 eV. In later tests with the DFT code on ScAs and WSi₂, whose bands overlap by over 1 eV, it had the right signs, and missed their small coefficients by up to 7 μV/K. Our only test on a doped crystal whose bands overlap by over 0.1 eV in r²SCAN was Cu₃SbSe₄, which is really a semiconductor, and there it missed measured coefficients by up to 370 μV/K."}, "notes": ["BoltzTraP2 interpolated the bands from 768 k-points that symmetry leaves distinct, and misses further points near the edges by about 3 meV.", "Each mass is that of one parabolic band with as many holes and the same conductivity or Seebeck coefficient. Those are of the holes alone, and count the undoped crystal's own among them.", "The values without an axis are for grains of all orientations side by side.", "While one sign of carrier conducts, the coefficient depends on how the relaxation time changes with energy, and not on its length. The second set of values has scattering in proportion to the density of states, which in doped crystals missed measurements by more, nearly always falling short, and sometimes had the wrong sign. Among undoped semimetals it had the measured sign in CoSi, NbP, NbAs, TaAs and ScAs, but on r²SCAN's bands not in Fe₂VAl.", "Doping only moves the Fermi level in the static crystal's bands, which is crude at 10²¹ per cm³. Phonon drag and polarons are left out, and whether the crystal can be so doped or so heated isn't calculated."], "caution": "Some of these results are doubtful; see the notes after them.", "values": {"net_doping_per_cm3": [1e+18, 1e+19, 1e+20, 1e+21], "seebeck_coefficient_microvolt_per_K": {"300 K": [-25, -25, -22, 34], "600 K": [-35, -34, -24, 48], "900 K": [-40, -39, -31, 38]}, "seebeck_coefficient_with_scattering_by_density_of_states_microvolt_per_K": {"300 K": [-16, -16, -18, -12], "600 K": [-12, -13, -17, -27], "900 K": [-11, -11, -14, -33]}, "seebeck_coefficient_by_axis_microvolt_per_K": {"a": {"300 K": [18, 18, 20, 17], "600 K": [24, 25, 30, 32], "900 K": [9, 10, 16, 37]}, "b": {"300 K": [-32, -32, -27, 35], "600 K": [-35, -34, -24, 54], "900 K": [-27, -27, -19, 48]}, "c": {"300 K": [-45, -45, -54, 54], "600 K": [-78, -77, -73, 58], "900 K": [-92, -92, -84, 19]}}, "conductivity_over_relaxation_time_1e18_per_ohm_m_s": {"300 K": [29, 29, 27, 41], "600 K": [32, 31, 30, 38], "900 K": [37, 37, 36, 39]}, "conductivity_over_relaxation_time_by_axis_1e18_per_ohm_m_s": {"a": {"300 K": [21, 21, 22, 39], "600 K": [23, 23, 24, 36], "900 K": [26, 26, 27, 34]}, "b": {"300 K": [38, 37, 33, 57], "600 K": [42, 41, 40, 54], "900 K": [49, 49, 48, 55]}, "c": {"300 K": [30, 29, 25, 26], "600 K": [31, 30, 27, 26], "900 K": [36, 36, 34, 30]}}, "undoped_seebeck_coefficient_microvolt_per_K": {"300 K": -25, "600 K": -35, "900 K": -40}, "undoped_seebeck_coefficient_with_scattering_by_density_of_states_microvolt_per_K": {"300 K": -16, "600 K": -12, "900 K": -11}, "undoped_seebeck_coefficient_by_axis_microvolt_per_K": {"a": {"300 K": 18, "600 K": 24, "900 K": 9}, "b": {"300 K": -32, "600 K": -35, "900 K": -28}, "c": {"300 K": -45, "600 K": -78, "900 K": -92}}, "undoped_conductivity_over_relaxation_time_1e18_per_ohm_m_s": {"300 K": 29, "600 K": 32, "900 K": 37}, "undoped_conductivity_over_relaxation_time_by_axis_1e18_per_ohm_m_s": {"a": {"300 K": 21, "600 K": 23, "900 K": 26}, "b": {"300 K": 38, "600 K": 42, "900 K": 49}, "c": {"300 K": 30, "600 K": 31, "900 K": 36}}, "undoped_carriers_of_each_sign_per_cm3": {"300 K": 1.5e+20, "600 K": 2.2e+20, "900 K": 3.7e+20}, "fermi_level_below_the_valence_band_top_eV": {"300 K": [0.22, 0.22, 0.24, 0.42], "600 K": [0.22, 0.23, 0.24, 0.4], "900 K": [0.24, 0.24, 0.25, 0.37]}, "conductivity_mass_in_electron_masses": {"300 K": [0.37, 0.38, 0.41, 0.7], "600 K": [0.46, 0.47, 0.49, 0.78], "900 K": [0.63, 0.63, 0.65, 0.9]}, "seebeck_mass_in_electron_masses": {"300 K": [0.46, 0.47, 0.54, 1.2], "600 K": [0.64, 0.65, 0.7, 1.1], "900 K": [0.84, 0.84, 0.87, 1.1]}, "highest_power_factor_over_relaxation_time_1e10_W_per_m_K2_s": {"300 K": 4.9, "600 K": 8.9, "900 K": 5.6}, "doping_at_that_power_factor_per_cm3": {"300 K": 8e+20, "600 K": 1e+21, "900 K": 1e+21}, "seebeck_coefficient_at_that_power_factor_microvolt_per_K": {"300 K": 37, "600 K": 48, "900 K": 38}, "overlap_of_these_bands_eV": 0.35}, "structure": {"cell": {"a": 6.467, "b": 3.799, "c": 7.252}, "sites": [["Zr", "4c", 0.0152, 0.25, 0.187], ["Ni", "4c", 0.1396, 0.25, 0.5613], ["Si", "4c", 0.2747, 0.25, 0.8885]], "relaxed_in": "r²SCAN", "starting_structure": "a calculated one from the Materials Project"}, "ground_state": {"method": "r²SCAN", "program": "dft", "energy_above_hull_meV_per_atom": 0, "magnetic_order": "none"}, "notes_on_the_results": {"notes": ["The bands are r²SCAN's, corrected by a fit to HSE06's own levels at 54 k-points. Near the edges the fit misses a point that is left out of it by about 19 meV, on average.", "The bands have an overlap of 0.35 eV, against an overlap of 0.34 eV in r²SCAN with spin–orbit coupling. A narrow gap or an overlap can change much with the method, and these results with it.", "Within 0.3 eV of their top, the valence bands have maxima at a point near k = (0.47, 0, 0.02) (2 valleys). Here k is in the reciprocal axes of the conventional cell. Valleys with a barrier of under 15 meV between them count as one.", "If the real crystal has a gap, even HSE06 may leave it too narrow or closed, since the structure was relaxed without one, which can move the bonds that set it.", "The undoped crystal's own electrons and holes change the coefficient by 10 μV/K or more up to 10²⁰ per cm³ at 300 K, up to 10²¹ at 600 K and up to 10²¹ at 900 K, and the second set's often at heavier doping and lower temperature too. Those values, of which some even have their sign reversed, hang on the overlap, and on giving electrons and holes the same relaxation time.", "The undoped values hang on the overlap, and the coefficient above all on the assumption that electrons and holes have the same relaxation time.", "The highest power factor is sought among the dopings of 10¹⁷ to 10²¹ per cm³ that give the coefficient the carriers' own sign, and leave the Fermi level within 0.5 eV of the overlap. At 600 and 900 K it is still rising at one of those limits. At 300, 600 and 900 K its coefficient is under 100 μV/K in size, so the carriers' own conduction of heat would leave a poor thermoelectric.", "The remaining notes are on the crystal's structure and ground state.", "Learned potentials relaxed some other structures of this formula and put them higher, and DFT didn't calculate them, so one may still be lower."]}, "run_times": {"this_property": ["r²SCAN+SOC single point with band energies, 14 runs (12 atoms, 320 k-points): from 23 s (bands at 4 k-points) to 57 s (bands at 85 k-points) on 16 vCPUs (AMD EPYC), summing to 8.3 min.", "Gaussian-process model of a hybrid's correction to the bands, 4 runs: 3 to 4 s each on 4 vCPUs (Intel Xeon), summing to 13 s.", "HSE06+SOC single point with band energies, 4 runs (12 atoms, 45 k-points, light settings): from 2.2 min (bands at 9 k-points) to 2.9 min (bands at 12 k-points) on 16 vCPUs (AMD EPYC), summing to 11 min.", "BoltzTraP2, band interpolation and Boltzmann transport (12 atoms, 12 bands, 768 irreducible k-points): 25 s on 4 vCPUs (Intel Xeon).", "BoltzTraP2, band interpolation and search for valleys (12 atoms, 12 bands, 768 irreducible k-points): 21 s on 4 vCPUs (Intel Xeon).", "Together these used 5.2 vCPU-hours."]}}